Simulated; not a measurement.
{"film": "amorphous In–Ga oxide (In:Ga = 1:1)", "defect": "one added H", "method": "Plane-wave PAW DFT in VASP 6.6.1, with the potentials In_d, Ga_d_GW, Zn, O and H, at 450 eV, in a periodic amorphous cell of about 72 metal atoms, made self-consistent at the one k-point (¼, ¼, ¼). Each run begins with a rough one in PBEsol, which in a charged cell gives a BRMIX warning, as it starts from neutral atoms. Every run is a single point at a structure that r²SCAN relaxed in our DFT code, in a cell that a learned potential had quenched. A defect's structure is a minimum from a search about one site. It needn't be the lowest there, nor its charge the stable one. The cell has one defect for about 100 O, and a uniform background cancels any charge. Its O are matched to the perfect film's by the least movement, which also names any vacant site, and a distance from the defect is from the nearest of that site and its H. r²SCAN and LAK are meta-GGAs, and HSE06 is a screened hybrid. A quadrupole coupling, as NMR sees it, is C_Q = eQV_zz/h, where V_zz is the largest principal value in size of the electric field gradient at the nucleus, with the atoms at rest and no spin. η is that tensor's asymmetry, from 0 to 1, and near 1 the sign of C_Q means little. Q is 2.85783 for ²H, −25.58 for ¹⁷O, 772 for ¹¹⁵In, 107 for ⁷¹Ga and 122 for ⁶⁷Zn, in mb (Pyykkö, Mol. Phys. 116, 1328, 2018), the last good to 8%. The cores are frozen, so their polarisation is left out. The atoms described are any H, any hydroxyl's O, the nearest metal to any H on metal and, where electrons are trapped, the nearby metal or pair of metals whose spheres gain most s electrons in r²SCAN. Beside an H, those must also match the metals that hold the electrons in our DFT code. If that leaves no O or no metal, the most changed one is added, which is that within 4 Å whose 1s level the defect moves most, up or down. In, Ga and Zn count as bonded to O within 2.65, 2.35 and 2.5 Å, and to H within 2.45, 2.2 and 2.25, and H to O within 1.3.", "film's_making": "The film is modelled by 8 cubic, periodic and stoichiometric cells of 180 atoms, with no surface and no hydrogen of their own. A learned potential cooled each from a melt, at 10 K/ps from 1,900 to 700 K, at no pressure. r²SCAN relaxed the cells to zero pressure, though a cube keeps a shear stress of about 1 GPa, and aged them: it put a vacancy (neutral, and +2) or a proton at each O, or a hydride beside each metal atom, relaxed, undid that and relaxed again, and kept any form that was over 0.04 eV lower with no O–O or metal–metal bond. A wider search can still find lower ones. A sputtered or ALD film isn't made so, and its structure may differ.", "known_errors": "Against PySCF's r²SCAN with all electrons in 11 small molecules, the gradients at In, Ga and Zn were on average 10 to 12% too small with the usual potentials, and 2 to 4% with semicore ones, which free the next s and p shells. With either they were about 4% too small at O, and 3% too large at H. In four cells of amorphous InGaZnO₄, semicore potentials raised In's by 10%, Ga's by 9% and Zn's by 4%. No value here is corrected for that. In five defects' cells with the usual potentials, a cutoff of 600 eV or four k-points moved an element's in r²SCAN by under 1% on average. No larger cell was tried, and no second code has repeated a film.", "lab_check": "Against seven measured couplings of Zn, Ga and O in crystalline oxides and hydroxides, r²SCAN's median miss was 20%, which misses our bar of 15%, LAK's 20% and HSE06's 18%. r²SCAN's were 20 to 26% too small at three Ga, 43% at the one Zn, and up to 17% too large at three O. With semicore potentials, which we tried afterwards, its median miss was 18%. We found none at In or H, or in a film.", "series": "Quadrupole couplings: added H atoms in amorphous In–Ga oxide (In:Ga = 1:1)", "cell": {"name": "cell 3, site 111", "atoms_with_no_defect": "In36 Ga36 O108", "side_Å": 13.2, "film's_density_g/cm³": 6.02}, "charge": "+1", "hydrogen_is": "a hydroxyl", "atoms_within_4_Å_of_the_defect_or_described_below,_by_their_numbers_in_this_cell,_xyz_in_Å": "H 180: 0.00 0.00 0.00; O 165: 0.87 0.42 0.14; O 111: -1.74 -0.14 -0.88; Ga 44: 1.59 0.69 -1.59; In 14: 0.54 1.86 1.88; O 94: -1.34 1.13 2.08; O 132: 0.39 -0.31 -2.68; O 83: -1.01 -2.57 0.62; Ga 66: -2.34 -1.81 -0.36; Ga 54: -1.40 0.28 -2.64; O 147: 2.73 -0.70 -1.21; In 13: -2.87 0.89 0.71; O 75: 0.36 3.10 0.15; In 21: 2.93 -0.82 1.01; O 90: 1.91 0.36 2.72; O 131: 1.63 -2.30 1.91; O 166: -3.13 -1.14 1.27; O 168: -0.94 2.06 -2.82; In 31: 1.03 -2.24 -2.67; In 10: -1.06 3.47 -1.33; In 29: 0.79 -1.16 3.61; O 177: 2.02 2.27 -2.41; Ga 59: -1.81 -2.69 2.31", "nuclei": [{"nucleus": "²H of atom 180", "is": "a hydroxyl's H", "neighbours_(and_how_many_O_each_metal_has)": "nearest O at 0.979 and 1.96 Å; its O has Ga at 1.90 Å (4 O), In at 2.28 Å (6 O), In at 2.56 Å (7 O)", "C_Q_MHz": {"r²SCAN": 0.256, "LAK": 0.256, "HSE06": 0.257}, "η": {"r²SCAN": 0.08, "LAK": 0.08, "HSE06": 0.08}}, {"nucleus": "¹⁷O of atom 165", "is": "a hydroxyl's O", "neighbours_(and_how_many_O_each_metal_has)": "Ga at 1.90 Å (4 O), In at 2.28 Å (6 O), In at 2.56 Å (7 O); H at 0.979 Å", "from_the_defect_Å": 0.98, "in_the_perfect_film": "Ga at 1.86 Å (4 O), In at 2.23 Å (6 O), In at 2.31 Å (5 O), In at 2.31 Å (6 O)", "moved_from_there_Å": 1.57, "in_the_perfect_film_in_r²SCAN": {"C_Q_MHz": -1.98, "η": 0.71}, "C_Q_MHz": {"r²SCAN": 5.99, "LAK": -6.24, "HSE06": 6.06}, "η": {"r²SCAN": 1.0, "LAK": 0.91, "HSE06": 0.97}}, {"nucleus": "⁷¹Ga of atom 44", "is": "the most changed metal within 4 Å", "neighbours": "O at 1.82, 1.84, 1.90 and 1.91 Å; nearest metal In at 3.17 Å", "from_the_defect_Å": 2.36, "in_the_perfect_film": "O at 1.83, 1.86, 1.86 and 1.90 Å; nearest metal Ga at 3.15 Å", "moved_from_there_Å": 0.26, "in_the_perfect_film_in_r²SCAN": {"C_Q_MHz": -14.5, "η": 0.94}, "C_Q_MHz": {"r²SCAN": -23.9, "LAK": -24.0, "HSE06": -25.1}, "η": {"r²SCAN": 0.2, "LAK": 0.2, "HSE06": 0.17}}], "other_atoms_within_4_Å": {"columns": "the atom (and its neighbours), its distance from the defect in Å, C_Q in MHz in the perfect film in r²SCAN, the same here in r²SCAN, LAK and HSE06, and η here in r²SCAN", "rows": ["O 111 (InGa2) 1.95 5.72 4.65 4.38 4.78 0.44", "In 14 (6 O) 2.70 -235 -207 -207 -219 0.88", "O 94 (In3) 2.72 4.32 3.22 2.86 3.52 0.69", "O 132 (InGa2) 2.72 6.33 5.75 5.41 5.94 0.24", "O 83 (InGa2) 2.83 5.14 4.85 4.49 5.10 0.47", "Ga 66 (4 O) 2.98 29.9 22.9 22.9 23.6 0.73", "Ga 54 (4 O) 3.00 18.7 19.2 19.1 19.9 0.58", "O 147 (In2Ga) 3.07 5.40 2.29 2.07 2.52 0.93", "In 13 (6 O) 3.08 161 175 172 184 0.89", "O 75 (In3, was In4Ga) 3.12 -1.85 5.54 5.18 5.78 0.70", "In 21 (7 O, was 6 O) 3.21 149 -180 -181 -191 0.86", "O 90 (In3Ga) 3.35 1.87 -2.73 -2.60 -2.79 0.87", "O 131 (In4) 3.40 2.91 2.39 2.26 2.47 0.66", "O 166 (InGa3) 3.56 -2.74 -2.95 -2.86 -3.01 0.85", "O 168 (In2Ga) 3.62 5.58 5.32 4.94 5.58 0.28", "In 31 (4 O, was 5 O) 3.63 -311 -275 -272 -292 0.90", "In 10 (5 O) 3.86 318 -305 -302 -323 0.70", "In 29 (5 O) 3.87 206 -173 -171 -184 0.74", "O 177 (InGa2) 3.88 5.28 5.08 4.77 5.27 0.86", "Ga 59 (5 O) 3.98 15.7 15.7 15.9 16.2 0.38"]}, "run_times": ["r²SCAN ground state, with core levels and field gradients, in VASP, 2 runs (180 to 181 atoms): 501 to 839 s each on 16 vCPUs (AMD EPYC, Intel Xeon).", "LAK ground state, with core levels and field gradients, in VASP (181 atoms): 795 s on 16 vCPUs (Intel Xeon).", "HSE06 ground state, with core levels and field gradients, in VASP (181 atoms): 5,161 s on 16 vCPUs (AMD EPYC)."]}